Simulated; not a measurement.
{"material": "amorphous SiO₂/largely crystalline HfO₂ with an oxide layer of 50% Al and 50% Po", "family": "dipole layers between amorphous silica and largely crystalline hafnia", "design": {"dopant": "Al", "codopant": "Po", "share": 50}, "added_cations_1e14_per_cm2": {"Al": 3.63, "Po": 3.63}, "method": "Learned potentials made this structure. NEP89 quenched the two films, and PET-MAD relaxed them, and then, with every mass set to 25 u, melted the middle of the stack at 5000 K, held it at 3200 K for 4.5 ps, cooled it to 1400 K in 9 ps and then to 100 K, and relaxed it. r²SCAN at 500 eV (PAW, Γ point, dipole correction) then relaxed it for up to 12 steps, towards 0.12 eV/Å. Atoms tagged 0 stayed where the potentials put them, and those tagged 2 moved as one body. The undoped stacks' and crystalline oxides' values were calculated beforehand in the DFT code, with the same PAW files. A threshold shift is the vacuum step of a blank, which is the same stack with a layer of HfO₂, less this stack's.", "check_against_measurements": "This method missed its check: for six elements, differences between mean shifts were 0.32 V off, where 0.25 was allowed and predicting no change gives 0.44. That supports a large change's direction, and not its size. The other quantities are unchecked. Measured with Al alone, in other stacks: +40 mV for each 10¹⁴/cm² (Suarez-Segovia et al., IEEE Electron Device Letters), and +0.12 V for 0.56 nm of its oxide (Zheng et al., IEEE Transactions on Electron Devices, 2022). No measured shift was compared for Po.", "limits": "There is no silicon channel, gate metal or fixed charge, and the layer was put at the interface by hand. The potentials have no explicit long-range electrostatics. PET-MAD's energies favour large dipoles more than r²SCAN's do, so it probably exaggerates differences between layers. The slab's free faces can set its gap. The melt's height is fixed by an assumed volume for each oxide, which the added thickness mostly repeats.", "note": "This is one small glass. Its step scatters from glass to glass by 0.6 to 1.2 V, depending on the layer, so only the mean of many is a prediction. A state's shares are as the DFT code divides it among the atoms, and another division would give other shares.", "zero_of_the_shifts": "The blank only adds HfO₂ to HfO₂, which should shift nothing, yet its vacuum step lies 0.26 ± 0.05 V from that of the stack with no layer, for an unknown cause. So the zero of these shifts is unsure by about that much, and those from the blank were mostly more negative than the measured ones.", "threshold_shift_of_all_cells_V": {"mean": -0.625, "standard_error": 0.078, "cells": 123, "mean_from_the_stack_with_no_layer": -0.358}, "r2SCAN": {"vacuum_step_hafnia_less_silica_eV": -0.664, "slab_gap_eV": 3.201, "highest_filled_state_shares": {"O": 0.96, "Si": 0.0, "Hf": 0.04, "Po": 0.0, "Al": 0.0}, "lowest_empty_state_shares": {"O": 0.43, "Si": 0.04, "Hf": 0.01, "Po": 0.51, "Al": 0.0}, "threshold_shift_V": -0.612, "largest_force_left_eV_per_angstrom": 0.031, "dopants": {"Al": {"effective_coordination_number": 4.56, "oxygen_bond_angstrom": 1.834, "share_of_its_oxygens_on_Si": 0.39, "share_of_its_oxygens_on_Hf": 0.61}, "Po": {"effective_coordination_number": 4.22, "oxygen_bond_angstrom": 2.132, "share_of_its_oxygens_on_Si": 0.41, "share_of_its_oxygens_on_Hf": 0.65}}, "Si_O_Si_bridges": 39, "oxygens_on_one_Si": 18, "O_O_bonds": 0}, "structure_from_the_learned_potentials": {"cell_angstrom": [10.5, 10.5, 29.0], "elements": "O O O O O O Si O Si Si Si O O O O O Si Si Si O O O O O O Si Si Si O O O Si O O O O Si O O O O Si O O O O Si Si O O Si Si O O Si O O O O O Si Si Si Si O O O Si O O O Si O O Hf O O Hf Hf Hf O O O Hf O O O O Hf O O O Hf O O Hf O O O O Hf O Hf O O Hf O O O O O O Hf Hf Hf O Hf Hf O O O Hf Hf O Hf O O O Hf O Hf O O O O O O O O Hf Hf O O Hf O O O Po O O Al O Al O O O Al Po O Po O O Al O Po O", "tags": "0100011001001011101011011001110111101000011011110111000011000001101010102222111211211221221221212221112212222111221111111222111212112121212222111111111111111111111111", "positions_angstrom": [[2.609, 7.785, 8.167], [9.509, 6.896, 11.08], [5.663, 5.964, 8.384], [4.306, 8.141, 6.219], [8.296, 1.01, 6.056], [4.221, 9.407, 14.452], [6.434, 9.668, 11.839], [8.242, 5.737, 7.379], [5.286, 4.387, 8.318], [0.393, 6.071, 11.017], [10.488, 8.053, 6.333], [6.395, 3.799, 7.309], [3.335, 3.525, 15.435], [2.153, 3.563, 5.599], [5.116, 3.757, 9.785], [1.353, 7.091, 10.192], [0.979, 6.979, 16.2], [8.825, 5.439, 5.893], [1.303, 8.161, 8.994], [3.838, 4.085, 7.656], [4.213, 1.318, 9.45], [2.996, 7.575, 12.855], [0.274, 1.742, 5.889], [6.304, 0.039, 10.456], [5.08, 8.784, 11.961], [6.728, 1.001, 6.386], [0.624, 3.317, 6.133], [4.362, 8.273, 13.312], [7.719, 7.284, 9.529], [0.466, 9.121, 12.535], [6.477, 1.127, 8.014], [5.496, 0.4, 9.096], [5.437, 1.89, 18.363], [7.362, 0.439, 16.327], [1.4, 5.484, 15.601], [6.797, 8.0, 7.403], [0.865, 3.311, 9.346], [1.538, 8.068, 5.815], [9.853, 0.628, 8.084], [2.889, 5.972, 6.144], [6.051, 10.086, 5.962], [4.672, 2.549, 15.627], [1.296, 9.761, 9.394], [4.785, 4.361, 5.239], [4.315, 1.056, 16.234], [2.434, 3.225, 9.777], [3.911, 2.713, 10.184], [10.449, 0.191, 9.489], [9.567, 6.902, 5.595], [0.27, 4.578, 10.258], [10.169, 10.286, 13.318], [8.634, 8.145, 10.552], [9.976, 4.324, 5.563], [4.895, 9.647, 8.284], [7.15, 6.618, 8.196], [6.222, 2.207, 5.402], [6.017, 3.244, 16.138], [5.169, 7.011, 14.052], [7.487, 4.775, 5.13], [0.604, 3.731, 7.688], [3.409, 4.463, 6.122], [5.507, 8.925, 6.965], [6.265, 3.812, 5.688], [5.323, 2.878, 12.808], [0.74, 0.784, 14.059], [0.049, 7.833, 7.985], [0.278, 1.822, 9.937], [2.859, 7.511, 6.584], [0.875, 6.064, 12.552], [9.984, 9.557, 5.984], [5.104, 1.931, 14.127], [9.77, 0.587, 6.477], [8.842, 3.586, 21.856], [1.849, 8.837, 21.863], [7.092, 10.251, 22.341], [3.592, 1.191, 23.87], [8.4, 2.956, 14.481], [3.742, 5.907, 18.202], [1.779, 3.591, 19.753], [5.344, 2.338, 23.444], [5.21, 4.397, 13.338], [2.245, 10.052, 17.847], [3.597, 8.882, 23.821], [10.25, 1.725, 17.367], [6.76, 8.52, 15.62], [1.845, 6.115, 22.053], [7.095, 6.442, 23.865], [0.047, 4.63, 20.244], [7.094, 5.001, 22.34], [1.844, 3.587, 21.859], [10.26, 3.491, 16.426], [5.347, 3.584, 21.857], [3.593, 10.25, 22.345], [7.23, 2.243, 20.006], [8.844, 8.835, 21.859], [7.892, 3.985, 16.256], [0.095, 6.441, 23.868], [5.342, 0.864, 22.056], [7.094, 1.192, 23.866], [10.469, 10.365, 16.513], [5.925, 10.38, 15.072], [2.255, 4.368, 17.925], [8.843, 2.338, 23.441], [3.595, 3.633, 23.815], [3.519, 4.766, 20.177], [1.846, 7.586, 23.445], [1.844, 0.865, 22.055], [0.093, 1.193, 23.868], [3.596, 6.44, 23.866], [3.346, 2.22, 19.687], [5.458, 9.867, 18.142], [1.412, 7.992, 14.954], [0.094, 10.252, 22.344], [3.594, 5.001, 22.339], [8.85, 8.62, 19.815], [8.38, 2.333, 17.816], [7.102, 0.735, 18.472], [5.327, 3.287, 19.803], [7.057, 4.769, 20.275], [9.298, 0.838, 12.343], [0.064, 9.919, 20.191], [5.345, 7.587, 23.441], [1.844, 2.338, 23.443], [0.093, 8.883, 23.819], [5.451, 8.542, 19.646], [5.392, 4.708, 18.423], [1.705, 1.92, 16.622], [8.844, 0.862, 22.053], [3.83, 0.633, 18.516], [5.342, 8.835, 21.856], [8.72, 9.059, 16.157], [7.084, 9.992, 20.207], [5.345, 6.113, 22.051], [0.184, 2.326, 19.188], [7.092, 8.884, 23.816], [10.374, 7.415, 19.419], [7.094, 3.635, 23.817], [7.687, 8.664, 11.734], [0.091, 3.634, 23.814], [0.094, 5.002, 22.341], [8.845, 7.587, 23.444], [8.845, 6.114, 22.054], [3.822, 10.004, 20.177], [8.766, 3.59, 19.65], [4.311, 5.999, 16.109], [7.229, 7.371, 19.74], [3.824, 7.362, 19.547], [1.581, 8.556, 19.464], [9.386, 9.546, 10.059], [5.75, 7.053, 17.789], [5.973, 6.909, 15.913], [7.235, 5.695, 15.708], [6.826, 5.859, 18.781], [8.572, 9.675, 18.138], [9.926, 7.433, 16.45], [4.109, 2.538, 11.785], [1.279, 7.704, 13.176], [8.734, 2.775, 12.58], [8.21, 4.896, 18.113], [1.881, 10.485, 15.671], [9.135, 9.596, 14.328], [6.584, 10.489, 13.212], [1.576, 3.825, 16.343], [1.97, 7.172, 17.514], [3.637, 5.464, 14.252], [6.766, 2.628, 12.074]]}, "structure_after_r2SCAN": {"cell_angstrom": [10.5, 10.5, 29.0], "elements": "O O O O O O Si O Si Si Si O O O O O Si Si Si O O O O O O Si Si Si O O O Si O O O O Si O O O O Si O O O O Si Si O O Si Si O O Si O O O O O Si Si Si Si O O O Si O O O Si O O Hf O O Hf Hf Hf O O O Hf O O O O Hf O O O Hf O O Hf O O O O Hf O Hf O O Hf O O O O O O Hf Hf Hf O Hf Hf O O O Hf Hf O Hf O O O Hf O Hf O O O O O O O O Hf Hf O O Hf O O O Po O O Al O Al O O O Al Po O Po O O Al O Po O", "tags": "0100011001001011101011011001110111101000011011110111000011000001101010102222111211211221221221212221112212222111221111111222111212112121212222111111111111111111111111", "positions_angstrom": [[2.609, 7.785, 8.167], [9.49, 6.892, 11.061], [5.663, 5.964, 8.384], [4.306, 8.141, 6.219], [8.296, 1.01, 6.056], [4.133, 9.362, 14.459], [6.383, 9.637, 11.862], [8.242, 5.737, 7.379], [5.286, 4.387, 8.318], [0.362, 6.05, 11.0], [10.488, 8.053, 6.333], [6.395, 3.799, 7.309], [3.237, 3.485, 15.421], [2.153, 3.563, 5.599], [5.101, 3.753, 9.784], [1.342, 7.057, 10.181], [0.894, 6.92, 16.194], [8.825, 5.439, 5.893], [1.3, 8.146, 8.999], [3.838, 4.085, 7.656], [4.203, 1.329, 9.416], [2.924, 7.54, 12.864], [0.274, 1.742, 5.889], [6.247, 0.02, 10.48], [5.048, 8.722, 11.992], [6.728, 1.001, 6.386], [0.624, 3.317, 6.133], [4.298, 8.216, 13.33], [7.699, 7.282, 9.534], [0.37, 9.052, 12.517], [6.477, 1.127, 8.014], [5.488, 0.4, 9.098], [5.332, 1.784, 18.381], [7.293, 0.366, 16.328], [1.303, 5.43, 15.566], [6.797, 8.0, 7.403], [0.843, 3.297, 9.343], [1.538, 8.068, 5.815], [9.853, 0.628, 8.084], [2.889, 5.972, 6.144], [6.051, 10.086, 5.962], [4.564, 2.503, 15.62], [1.274, 9.741, 9.413], [4.785, 4.361, 5.239], [4.196, 1.013, 16.231], [2.414, 3.228, 9.76], [3.888, 2.712, 10.168], [10.431, 0.181, 9.495], [9.567, 6.902, 5.595], [0.232, 4.555, 10.254], [10.061, 10.207, 13.312], [8.611, 8.147, 10.556], [9.976, 4.324, 5.563], [4.895, 9.647, 8.284], [7.15, 6.618, 8.196], [6.222, 2.207, 5.402], [5.911, 3.18, 16.134], [5.067, 6.956, 14.089], [7.487, 4.775, 5.13], [0.604, 3.731, 7.688], [3.409, 4.463, 6.122], [5.507, 8.925, 6.965], [6.265, 3.812, 5.688], [5.233, 2.856, 12.816], [0.629, 0.704, 14.046], [0.049, 7.833, 7.985], [0.26, 1.811, 9.946], [2.859, 7.511, 6.584], [0.828, 6.026, 12.541], [9.984, 9.557, 5.984], [4.996, 1.887, 14.118], [9.77, 0.587, 6.477], [8.704, 3.448, 21.859], [1.711, 8.699, 21.866], [6.954, 10.113, 22.344], [3.454, 1.053, 23.873], [8.318, 2.868, 14.5], [3.583, 5.83, 18.219], [1.651, 3.49, 19.756], [5.206, 2.2, 23.447], [5.091, 4.366, 13.358], [2.135, 9.997, 17.806], [3.46, 8.744, 23.824], [10.111, 1.682, 17.319], [6.636, 8.47, 15.649], [1.707, 5.978, 22.056], [6.957, 6.304, 23.868], [-0.09, 4.505, 20.242], [6.956, 4.863, 22.342], [1.707, 3.45, 21.861], [10.12, 3.49, 16.435], [5.209, 3.446, 21.86], [3.455, 10.112, 22.347], [7.126, 2.119, 20.006], [8.706, 8.697, 21.862], [7.796, 3.941, 16.271], [-0.043, 6.304, 23.87], [5.204, 0.726, 22.058], [6.956, 1.054, 23.868], [10.341, 10.302, 16.503], [5.825, 10.341, 15.099], [2.118, 4.292, 17.916], [8.705, 2.201, 23.444], [3.457, 3.495, 23.818], [3.37, 4.677, 20.166], [1.708, 7.448, 23.448], [1.706, 0.727, 22.058], [-0.045, 1.055, 23.871], [3.458, 6.302, 23.869], [3.211, 2.127, 19.66], [5.34, 9.772, 18.136], [1.328, 7.951, 14.958], [-0.044, 10.114, 22.346], [3.456, 4.863, 22.342], [8.754, 8.473, 19.829], [8.254, 2.26, 17.806], [6.996, 0.628, 18.488], [5.213, 3.192, 19.802], [6.915, 4.637, 20.272], [9.182, 0.758, 12.337], [-0.069, 9.829, 20.2], [5.207, 7.45, 23.444], [1.706, 2.2, 23.446], [-0.045, 8.745, 23.822], [5.34, 8.436, 19.644], [5.253, 4.628, 18.431], [1.547, 1.881, 16.531], [8.706, 0.724, 22.056], [3.719, 0.541, 18.514], [5.204, 8.698, 21.859], [8.623, 8.979, 16.16], [6.95, 9.863, 20.203], [5.207, 5.975, 22.054], [0.082, 2.229, 19.135], [6.954, 8.746, 23.818], [10.319, 7.307, 19.499], [6.956, 3.497, 23.82], [7.654, 8.653, 11.735], [-0.047, 3.496, 23.817], [-0.044, 4.864, 22.343], [8.707, 7.45, 23.447], [8.707, 5.976, 22.056], [3.666, 9.894, 20.158], [8.645, 3.488, 19.659], [4.203, 5.94, 16.128], [7.11, 7.243, 19.772], [3.65, 7.299, 19.557], [1.488, 8.504, 19.522], [9.348, 9.547, 10.047], [5.623, 6.987, 17.832], [5.858, 6.856, 15.948], [7.126, 5.652, 15.737], [6.687, 5.756, 18.802], [8.445, 9.529, 18.15], [9.841, 7.363, 16.45], [4.036, 2.52, 11.769], [1.21, 7.668, 13.18], [8.633, 2.678, 12.611], [8.08, 4.817, 18.134], [1.756, 10.439, 15.679], [9.046, 9.483, 14.32], [6.516, 10.451, 13.242], [1.443, 3.782, 16.332], [1.879, 7.091, 17.502], [3.547, 5.422, 14.282], [6.68, 2.612, 12.09]]}, "run_times": ["melt and quench of 2 cells with the learned potential PET-MAD, 64 runs (166 atoms): 2,505 to 5,119 s each on 4 vCPUs (AMD EPYC, Intel Xeon).", "r²SCAN relaxation, 127 runs (166 atoms): 404 to 3,787 s each on 16 vCPUs (AMD EPYC, Intel Xeon).", "HSE06 single point, 4 runs (166 atoms): 652 to 1,815 s each on 16 vCPUs (AMD EPYC, Intel Xeon)."]}